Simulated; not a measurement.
{"formula": "CsAg2CrCl8", "space_group": "P-1", "property": "altermagnetism and spin splitting", "method": {"name": "r²SCAN+U+rVV10 (U = 1 eV on Cr)", "program": "dft", "known_error": "Its classing of a given order agreed with a second analysis for all 137 antiferromagnets in our tests, so it is as sure as the calculated order and structure."}, "notes": ["These values belong to the calculated collinear order, which may well not be the real one, and another order would have others.", "In the calculated order, spins are opposed in all of the Ag–Cr pairs at 3.30 Å and in none of the Ag–Ag pairs at 3.55 Å. The real crystal's pattern can be another.", "The remaining notes are on the crystal's structure and ground state.", "r²SCAN+U+rVV10 can choose the wrong magnetic order, or give one to a crystal that really has none."], "caution": "The crystal's structure or ground state is in some doubt; see the notes after the results.", "structure": {"cell": {"a": 6.281, "b": 6.529, "c": 8.117, "alpha": 75.84, "beta": 83.5, "gamma": 90.8}, "sites": [["Cs", "1a", 0, 0, 0], ["Ag", "2i", 0.4203, 0.496, 0.2179], ["Cr", "1g", 0, 0.5, 0.5], ["Cl", "2i", 0.1111, 0.5207, 0.7632], ["Cl", "2i", 0.25, 0.2386, 0.4766], ["Cl", "2i", 0.2678, 0.7612, 0.3583], ["Cl", "2i", 0.4912, 0.2297, 0.0541]], "relaxed_in": "r²SCAN+U+rVV10 (U = 1 eV on Cr)", "starting_structure": "a calculated one from the Alexandria database"}, "values": {"is_altermagnet": false, "largest_spin_moment_within_a_sphere_μB": 2.75}, "ground_state": {"method": "r²SCAN+U+rVV10", "program": "dft", "energy_above_hull_meV_per_atom": 58, "magnetic_order": "antiferromagnetic"}, "notes_on_the_results": {"notes": ["It isn't an altermagnet, since a translation takes one spin's atoms to the other's, which makes the two spins' bands the same at every k-point. None of the orders that were searched is one.", "The remaining notes are on the crystal's structure and ground state.", "The crystal has moments on Ag, which has no U, and in our tests on such compounds the gap in r²SCAN+U+rVV10 was typically a third of HSE06's."]}}